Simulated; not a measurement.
{"formula": "La2CoGaO6", "space_group": "R-3", "property": "band gap under pressure", "method": {"name": "r²SCAN+U (U = 2.3 eV on Co), from cells of slightly less and more volume with the shape and atoms relaxed, at 0 K", "program": "dft", "known_error": "In our tests of r²SCAN on nine mostly stiff crystals without moments, the gap's dE/d ln V was on average 1.0 eV from the measured one and its dE/dP 7 meV per GPa, though a soft crystal's error per GPa can be many times that."}, "notes": ["The remaining notes are on the crystal's structure and ground state.", "In a compound of low-spin Fe, Co or Ni without moments, the gap in r²SCAN+U can be too wide as well as too narrow."], "structure": {"cell": {"a": 5.466, "c": 13.174}, "sites": [["La", "6c", 0, 0, 0.2495], ["Co", "3a", 0, 0, 0], ["Ga", "3b", 0, 0, 0.5], ["O", "18f", 0.0041, 0.4488, 0.7493]], "relaxed_in": "r²SCAN+U (U = 2.3 eV on Co)", "starting_structure": "a calculated one from the Materials Project"}, "values": {"gap_slope_with_pressure_meV_per_GPa": null, "gap_slope_with_log_volume_eV": null, "least_direct_gap_slope_with_log_volume_eV": null, "hydrostatic_bulk_modulus_GPa": null}, "ground_state": {"method": "r²SCAN+U", "program": "dft", "energy_above_hull_meV_per_atom": 0, "band_gap_eV": 2.42, "magnetic_order": "none"}, "notes_on_the_results": {"notes": ["Under pressure the cell's shape doesn't follow smoothly, so the numbers that follow may be far off, and don't count as results. With 2% less and more volume (steps of 0.02 in ln V), and the shape and atoms relaxed, the pressure changes by +4.08 and −3.73 GPa, which is a bulk modulus of 195 GPa. Each 1% of volume changes a by 0.33% and c by 0.35%. The r²SCAN+U gap changes by +53 meV when squeezed and by −51 meV when stretched, so dE/d ln V is −2.60 eV and dE/dP is 13.3 meV per GPa. The gap stays direct, so the least direct gap has nearly the same slope."]}, "run_times": {"this_property": ["r²SCAN+U relaxation in a fixed cell, 11 runs (10 atoms, 7×7×7 k-mesh): from 15 s (1 step) to 38 s (6 steps) on 16 vCPUs (AMD EPYC), summing to 5.2 min.", "r²SCAN+U single point with band energies, 3 runs (10 atoms, 7×7×7 k-mesh, bands at 155 k-points): 12 to 15 s each on 16 vCPUs (AMD EPYC), summing to 40 s.", "Together these used 94 vCPU-minutes."]}}